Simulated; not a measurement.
{"formula": "YNiCu3", "space_group": "Cmcm", "property": "plasma frequency and Fermi velocity", "method": {"name": "r²SCAN", "program": "The DFT code and BoltzTraP2 26.3.1", "known_error": "In our tests on 28 metals, its plasma frequencies missed the measured ones by 13% in the median and were mostly too high, most of all in the magnets Fe and FeSn, at 1.7 and 2.6 times the measured."}, "notes": ["BoltzTraP2 interpolated the bands from 4356 irreducible k-points. The sums over the Fermi surface are at 300 K, without spin–orbit coupling. The plasma frequency is Drude's, unscreened. All electrons are taken to have one mean free path λ, which isn't calculated. Correlations that make electrons heavier are left out."], "structure": {"cell": {"a": 5.275, "b": 11.695, "c": 4.798}, "sites": [["Y", "4c", 0, 0.3933, 0.25], ["Ni", "4a", 0, 0, 0], ["Cu", "4c", 0, 0.8132, 0.25], ["Cu", "8g", 0.23, 0.1482, 0.25]], "relaxed_in": "r²SCAN", "starting_structure": "a calculated one from the Alexandria database"}, "values": {"plasma_frequency_eV": 3.95, "rms_fermi_velocity_1e5_m_per_s": 3.98, "resistivity_times_mean_free_path_1e-16_ohm_m2": 13.6, "lowest_plasma_frequency_eV": 3.52, "highest_plasma_frequency_eV": 4.38, "resistivity_times_mean_free_path_along_best_axis_1e-16_ohm_m2": 11.8, "resistivity_times_mean_free_path_along_worst_axis_1e-16_ohm_m2": 15.9}, "ground_state": {"method": "r²SCAN", "program": "dft", "energy_above_hull_meV_per_atom": 99, "magnetic_order": "none"}, "notes_on_the_results": {"notes": ["The plasma frequency is 4.38 eV along a, 3.90 along b and 3.52 along c, with a root mean square of 3.95. On their own k-mesh, these sums have 0.56 states per eV and atom at the Fermi level.", "The resistivity times λ is 11.8 × 10⁻¹⁶ Ω m² along a, 13.7 along b and 15.9 along c, with a harmonic mean of 13.6."]}, "run_times": {"this_property": ["r²SCAN single point with band energies, 14 runs (10 atoms, 336 k-points): from 5 s (bands at 92 k-points) to 35 s (bands at 622 k-points) on 16 vCPUs, summing to 4.2 min.", "BoltzTraP2, band interpolation and Boltzmann transport, 4 runs (10 atoms, 6 bands): from 3 s (92 irreducible k-points) to 11 s (1,560 irreducible k-points) on 4 vCPUs (AMD EPYC), summing to 21 s.", "BoltzTraP2, band interpolation and Boltzmann transport (10 atoms, 6 bands, 4,356 irreducible k-points): 66 s on 32 vCPUs (AMD EPYC).", "Together these used 1.7 vCPU-hours."]}}